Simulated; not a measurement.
{"formula": "SeS", "space_group": "Fddd", "property": "refractive index and optical absorption", "method": {"name": "r²SCAN+rVV10 by independent particles, moved to HSE06's gap, without excitons, local fields, phonons or spin–orbit coupling", "program": "dft", "known_error": "In our tests on 54 crystals with direct gaps over 1.2 eV, it missed the refractive index measured below the gap by 3% on average, while Abbe numbers were about a quarter too high, and absorption near the edge was often only half the measured."}, "notes": ["Local fields would lower the index and the absorption most for light polarised perpendicular to its chains.", "The onsets share the error of HSE06's gap. In our tests on 150 semiconductors to which it gave 1 to 4 eV, HSE06 missed the measured gap by 0.3 eV on average, and was up to about 1 eV too narrow in ionic ones.", "Coordinates of k are in the reciprocal axes of the conventional cell.", "The remaining notes are on the crystal's structure and ground state.", "The gap in r²SCAN+rVV10 is typically 20 to 30% too narrow, by our tests."], "values": {"refractive_index_at_long_wavelengths": 2.16, "electronic_permittivity": 4.65, "refractive_index_at_589_nm": 2.35, "refractive_index_at_589_nm_by_polarisation": {"along a": 2.6, "along b": 2.17, "along c": 2.25}, "birefringence_at_long_wavelengths": 0.288, "birefringence_at_589_nm": 0.427, "abbe_number": null, "onset_of_direct_absorption_at_1_per_μm_eV": 2.46, "onset_above_band_gap_eV": 0.44, "onset_of_direct_absorption_at_10_per_μm_eV": 3.42, "direct_absorption_at_589_nm_per_μm": 0, "efficiency_of_an_ideal_solar_cell_0.5_μm_thick_by_direct_absorption_percent": 13.1}, "structure": {"origin_choice": 2, "cell": {"a": 5.032, "b": 11.801, "c": 19.114}, "sites": [["Se", "16g", 0.125, 0.125, 0.3066], ["S", "16f", 0.125, 0.2699, 0.125]], "relaxed_in": "r²SCAN+rVV10", "starting_structure": "a calculated one from the Alexandria database"}, "ground_state": {"method": "r²SCAN+rVV10", "program": "dft", "energy_above_hull_meV_per_atom": 134, "magnetic_order": "none"}, "notes_on_the_results": {"notes": ["Every transition is moved up by 0.71 eV, which makes the least direct gap 2.14 eV, as in HSE06. The band gap in HSE06 is 2.01 eV, and without phonons nothing is absorbed between the two.", "The transition across r²SCAN+rVV10's least direct gap, at a point near k = (0, 0.3, 0), is weak: its Kane energy 2|p|²/m is 0.07 eV, as a mean over polarisations (0.00 along a, 0.00 along b and 0.21 along c). The first transition at that point whose mean Kane energy is 1 eV or more lies 1.73 eV higher.", "Direct absorption that is under 1 per μm, but can still matter in a thick piece, begins at the least direct gap of 2.14 eV.", "Some polarisation reaches 1 per μm at 2.22 eV, and at 2.55 eV all of them do, a spread of 0.34 eV. By axis, it is first reached at 2.55 eV along a, 2.33 eV along b and 2.22 eV along c.", "Up to 9 eV, the mean ε₂, smoothed by 0.1 eV, has peaks of 1.3 at 2.8 eV, 5.2 at 3.9 eV and 6.0 at 4.8 eV.", "The mean index rises by 0.2246 from 656 to 486 nm, for an Abbe number of 6.0, which doesn't count, since the crystal absorbs at or near those wavelengths.", "Sunlight (AM1.5G) offers 14.3 mA/cm² above the band gap of 2.01 eV, of which a film 500 nm thick on a mirror, with no reflection at its front, absorbs 8.4 by direct transitions. With only the radiative loss of a perfect absorber with that gap, a film's efficiency would be 13.1%.", "The remaining notes are on the crystal's structure and ground state.", "Another structure of this formula, one built by analogy with a form of TeSe, in space group P1, lies 92 meV per atom below the crystal."]}, "run_times": {"this_property": ["HSE06 single point with band energies (8 atoms, 81 k-points, bands at 6 k-points): 21 s on 16 vCPUs (AMD EPYC).", "r²SCAN+rVV10 single point with independent-particle optics (8 atoms, 81 k-points, 93 bands, k·p interpolation between the k-points): 48 s on 4 vCPUs (AMD EPYC).", "r²SCAN+rVV10 single point with independent-particle optics (8 atoms, 81 k-points, 1 k-point for the optics, 14 empty bands): 52 s on 4 vCPUs (Intel Xeon).", "Together these used 12 vCPU-minutes."]}}